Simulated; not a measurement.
{"formula": "Sr2Ag4Sn3Ge", "space_group": "P-4m2", "property": "Bader charges", "method": {"name": "r²SCAN, with Bader's analysis of the density", "program": "our DFT code", "known_error": "In our tests on over 100 crystals, our DFT code's and VASP's mean charges of an element differed by 0.01 e in the median, and by about 0.3 e at most, in perchlorates, where our DFT code's match a calculation with all the electrons."}, "notes": ["Sites are numbered by element in the order of the structure's list, and are given only where an element's atoms differ by 0.05 e or more.", "A Bader charge is not an oxidation state: in a salt it's usually smaller, and in an alloy it also counts how the atoms share the space.", "Our own script averages the atoms' charges, and gives any maximum of the density on a bond between two like atoms of a non-metal or metalloid to those atoms.", "Electrons between the atoms, as in an electride, count as an atom's unless the density has a maximum there.", "The values leave out spin–orbit coupling."], "structure": {"cell": {"a": 4.632, "c": 11.511}, "sites": [["Sr", "2g", 0, 0.5, 0.251], ["Ag", "1a", 0, 0, 0], ["Ag", "1b", 0.5, 0.5, 0], ["Ag", "2g", 0, 0.5, 0.6309], ["Sn", "1c", 0.5, 0.5, 0.5], ["Sn", "2g", 0, 0.5, 0.8663], ["Ge", "1d", 0, 0, 0.5]], "relaxed_in": "r²SCAN", "starting_structure": "a calculated one from the Alexandria database"}, "values": {"mean_charges_e": {"Sr": 1.43, "Ag": -0.51, "Sn": -0.16, "Ge": -0.31}, "charges_of_unlike_sites_e": {"Ag1": -0.43, "Ag2": -0.43, "Ag3": -0.59, "Sn1": 0.0, "Sn2": -0.25}, "mean_basin_volumes_Å3": {"Sr": 20.7, "Ag": 24.2, "Sn": 28.1, "Ge": 24.6}}, "ground_state": {"method": "r²SCAN", "program": "our DFT code", "energy_above_hull_meV_per_atom": 55, "magnetic_order": "none"}, "run_times": {"this_property": ["Our DFT code, r²SCAN single point with Bader charges (10 atoms, 384 k-points): 37 s on 4 vCPUs (AMD EPYC)."]}}